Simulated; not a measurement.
{"formula": "Ho2Au5F21", "space_group": "P-1", "property": "effective masses", "method": {"name": "r²SCAN without spin–orbit coupling or phonons, as the bare bands' conductivity masses, averaged over each edge's carriers at 300 K", "program": "Our DFT code and BoltzTraP2 26.3.1"}, "notes": ["A carrier's mass is the harmonic mean over directions.", "The distance to the next band is the least at one k-point, among the states within 0.1 eV of the edge.", "A density-of-states mass gives the effective density of states at 300 K, and can lie under the conductivity mass where a band isn't parabolic.", "Spin–orbit coupling on its heavy atoms can change the masses markedly.", "Real 4f levels, which are left out, can lie within the gap, and then take the place of a band edge.", "Values are capped at 50 mₑ. A heavier mass is only rough, and the interpolation's noise can make it far too light.", "Coordinates of k are in the reciprocal axes of the conventional cell.", "The remaining notes are on the crystal's structure and ground state.", "Ho is calculated as trivalent, with its 4f electrons held in the core, so their moment and levels are left out. Its PAW file is pslibrary's, regenerated with an added f projector that was set by agreement with VASP.", "The gap in r²SCAN is usually too narrow, but the 4f levels that are left out, above all Pr's and Tb's, can really lie inside a wide gap, and make the real one narrower still.", "With spin–orbit coupling a gap in r²SCAN is usually too narrow, so it needn't be nearer the real one than the gap without.", "The ground state's values with spin–orbit coupling are our DFT code's without it, plus the changes that VASP finds in r²SCAN, since our DFT code can't add it with our PAW files that hold 4f electrons in the core."], "caution": "Some of these results are doubtful; see the notes after them.", "values": {"electron_mass_mₑ": "over 50", "electron_masses_by_direction_mₑ": {"at 20° from [011]": "over 50", "at 19° from [11−1]": "over 50", "at 7° from [1−10]": "over 50"}, "electron_density_of_states_mass_mₑ": 14, "effective_density_of_conduction_states_at_300_K_per_cm3": 1.3e+21, "conduction_bottom_at": "Γ", "distance_to_the_next_conduction_band_eV": 0.12, "hole_mass_mₑ": 30, "hole_masses_by_direction_mₑ": {"at 18° from [01−1]": 23, "at 10° from a": 27, "at 12° from [011]": 48}, "hole_density_of_states_mass_mₑ": 18, "effective_density_of_valence_states_at_300_K_per_cm3": 1.9e+21, "valence_top_at": "near k = (0.18, −0.37, 0.05)", "distance_to_the_next_valence_band_eV": 0.0}, "structure": {"cell": {"a": 7.814, "b": 8.993, "c": 11.806, "alpha": 89.1, "beta": 87.12, "gamma": 87.32}, "sites": [["Ho", "2i", 0.1647, 0.1831, -0.0029], ["Ho", "2i", 0.1769, 0.3129, 0.4946], ["Au", "2i", 0.0579, 0.5072, 0.7879], ["Au", "2i", 0.0608, 0.981, 0.7005], ["Au", "2i", 0.3163, 0.7202, 0.405], ["Au", "2i", 0.3368, 0.7766, 0.0938], ["Au", "2i", 0.4751, 0.7486, 0.761], ["F", "1a", 0, 0, 0], ["F", "1g", 0, 0.5, 0.5], ["F", "2i", 0.0056, 0.1436, 0.421], ["F", "2i", 0.0716, 0.397, 0.0881], ["F", "2i", 0.0735, 0.7237, 0.3749], ["F", "2i", 0.0824, 0.1228, 0.1881], ["F", "2i", 0.095, 0.3857, 0.3105], ["F", "2i", 0.0987, 0.7322, 0.073], ["F", "2i", 0.1448, 0.1103, 0.8119], ["F", "2i", 0.2009, 0.414, 0.6681], ["F", "2i", 0.2044, 0.0852, 0.5908], ["F", "2i", 0.2046, 0.3971, 0.89], ["F", "2i", 0.2886, 0.7154, 0.8673], ["F", "2i", 0.3181, 0.7406, 0.6432], ["F", "2i", 0.3246, 0.9692, 0.0151], ["F", "2i", 0.3356, 0.5071, 0.4442], ["F", "2i", 0.306, 0.9232, 0.3586], ["F", "2i", 0.3435, 0.2113, 0.3531], ["F", "2i", 0.3571, 0.5921, 0.1749], ["F", "2i", 0.3745, 0.244, 0.1113], ["F", "2i", 0.4267, 0.1849, 0.8839], ["F", "2i", 0.4437, 0.2686, 0.5648]], "relaxed_in": "r²SCAN", "starting_structure": "a measured one from the Crystallography Open Database"}, "ground_state": {"method": "r²SCAN", "program": "our DFT code", "energy_above_hull_meV_per_atom": 0, "magnetic_order_without_4f_moments": "none"}, "notes_on_the_results": {"notes": ["Electrons, whose edge lies at Γ: 72 mₑ at 20° from [011], 110 at 19° from [11−1] and 650 at 7° from [1−10], with a harmonic mean of 120. Their density-of-states mass, with all bands and valleys, is 13.9 mₑ. At the edge's own wavevector, the next band lies 0.15 eV higher. Among the states within 0.1 eV of the edge, that vertical distance falls to about 0.12 eV.", "The valence band comes within 0.02 eV of its top at Γ too.", "The interpolation failed our checks on a uniform k-mesh of 72 points, so these masses are from one of 180, with any finer points near the band edges.", "The remaining notes are on the crystal's structure and ground state.", "The ground state's band edges weren't searched for again with spin–orbit coupling, so its gap with that may be too wide."], "on_the_method": {"known_error": "We have no test on bands as narrow as its electrons' and holes', whose masses depend strongly on the functional, and whose real carriers often hop as small polarons."}}, "run_times": {"this_property": ["Our DFT code, r²SCAN single point with band energies, 16 runs (56 atoms, 12 k-points): from 11 s (bands at 1 k-point) to 7.5 min (bands at 232 k-points) on 16 vCPUs, summing to 44 min.", "BoltzTraP2, band interpolation and Boltzmann transport, 2 runs (56 atoms, 23 bands): 4 s (169 irreducible k-points) and 12 s (909 irreducible k-points) on 4 vCPUs (AMD EPYC).", "Together these used 12 vCPU-hours."]}}